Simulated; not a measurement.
{"formula": "KClF6", "space_group": "R-3", "property": "effective masses", "method": {"name": "r²SCAN without spin–orbit coupling or phonons, as the bare bands' conductivity masses, averaged over each edge's carriers at 300 K", "program": "The DFT code and BoltzTraP2 26.3.1"}, "notes": ["A carrier's mass is the harmonic mean over directions.", "The distance to the next band is the least at one k-point, among the states within 0.1 eV of the edge.", "Coordinates of k are in the reciprocal axes of the conventional cell.", "The remaining notes are on the crystal's structure and ground state.", "The gap of a halide in r²SCAN is typically 25 to 35% too narrow, by our tests."], "caution": "Some of these results are doubtful; see the notes after them.", "values": {"electron_mass_mₑ": 6.2, "electron_masses_by_direction_mₑ": {"in the ab plane": 8.4, "along c": 4.1}, "electron_density_of_states_mass_mₑ": 22, "effective_density_of_conduction_states_at_300_K_per_cm3": 2.7e+21, "conduction_bottom_at": "zone-boundary point k = (0.5, 0, 0.5)", "distance_to_the_next_conduction_band_eV": 0.0, "hole_mass_mₑ": 6.5, "hole_masses_by_direction_mₑ": {"in the ab plane": 9.4, "along c": 4.1}, "hole_density_of_states_mass_mₑ": 9.0, "effective_density_of_valence_states_at_300_K_per_cm3": 6.8e+20, "valence_top_at": "near k = (0, 0, 0.83)", "distance_to_the_next_valence_band_eV": 1.49}, "structure": {"cell": {"a": 7.396, "c": 7.11}, "sites": [["K", "3a", 0, 0, 0], ["Cl", "3b", 0, 0, 0.5], ["F", "18f", 0.0651, 0.2205, 0.6488]], "relaxed_in": "r²SCAN", "starting_structure": "a calculated one from the Alexandria database"}, "ground_state": {"method": "r²SCAN", "program": "dft", "energy_above_hull_meV_per_atom": 0, "magnetic_order": "none"}, "notes_on_the_results": {"on_the_method": {"known_error": "We have no test on bands as narrow as its electrons' and holes', whose masses depend strongly on the functional, and whose real carriers often hop as small polarons."}}, "run_times": {"this_property": ["r²SCAN single point with band energies (8 atoms, 100 k-points, bands at 96 k-points): 6 s on 4 vCPUs (AMD EPYC).", "r²SCAN single point with band energies, 4 runs (8 atoms, 100 k-points): from 6 s (bands at 298 k-points) to 14 s (bands at 270 k-points) on 16 vCPUs (AMD EPYC), summing to 35 s.", "BoltzTraP2, band interpolation and Boltzmann transport (8 atoms, 4 bands, 624 irreducible k-points): 13 s on 4 vCPUs (Intel Xeon).", "Together these used 11 vCPU-minutes."]}}